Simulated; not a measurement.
{"formula": "La5Ir2", "space_group": "C2/c", "property": "dilute substitutional solute", "of": {"solute": "Sn"}, "method": {"name": "r²SCAN supercell, relaxed in a fixed cell and corrected for its strain", "program": "dft", "known_error": "In pure non-magnetic metals, plain r²SCAN missed 22 measured heats of solution by 0.13 eV on average and up to 0.5, 32 changes of volume by 0.6 Å³ and up to 3.8, with transition metals' the worst, and 18 bindings with a vacancy by 0.07 eV and up to 0.2, and all three heats at saturation were 0.3 to 0.7 eV too high; no compound was checked; no magnet was checked in this functional."}, "notes": ["One atom of Sn took the place of one of Ir or La in a ferromagnetic supercell of 56 atoms that repeats every 10.1 Å, and the atoms were relaxed in the fixed cell. Each of four unlike sites was calculated.", "An element's sites are numbered in the order in which the structure lists them.", "The values leave out spin–orbit coupling."], "caution": "The crystal's structure or ground state is in some doubt; see the notes after the results.", "values": {"replaces": "Ir", "heat_of_solution_from_its_element_eV": -1.53, "chemical_potential_of_the_replaced_atom_for_that_heat_from_its_element_eV": -2.08, "heat_of_solution_at_saturation_eV": 0.78, "change_of_volume_Å3_per_solute_atom": 15.8}, "structure": {"cell": {"a": 17.014, "b": 6.845, "c": 7.393, "beta": 94.97}, "sites": [["La", "4e", 0, 0.0736, 0.25], ["La", "8f", 0.0912, 0.3935, 0.9095], ["La", "8f", 0.2157, 0.064, 0.3294], ["Ir", "8f", 0.1126, 0.2097, 0.5812]], "relaxed_in": "r²SCAN", "starting_structure": "a calculated one from the Materials Project"}, "ground_state": {"method": "r²SCAN", "program": "dft", "energy_above_hull_meV_per_atom": 0, "magnetic_order": "ferromagnetic", "kind_of_order_is_decided_in_this_method": false}, "notes_on_the_results": {"notes": ["Its heat of solution on Ir is −1.53 eV, counted from grey Sn (space group Fd-3m), so dissolving it gives off heat. That is for the growth of the host that favours the solute most, with a chemical potential, counted from the element at 0 K, of −2.08 eV for Ir, in equilibrium with solid La₃Ir from the Materials Project. The heat would be −0.80 eV on La2, −0.75 eV on La3 and −0.43 eV on La1, in the growth that favours each. So those differences needn't be site preferences. The Sn prefers the site of Ir to that of La2 by 0.78 eV where the host is grown poorest in Ir, and the site of Ir to that of La2 by 0.60 eV where it is poorest in La. At saturation the heat on Ir is 0.78 eV, with chemical potentials, counted from the elements at 0 K, of −2.31 eV for Sn and −2.08 eV for Ir, in equilibrium with solid La₃Ir from the Materials Project and solid La₅IrSn₂ from Alexandria. That heat depends on how stable solid La₅IrSn₂ really is, for which only a predicted structure was used. The higher the heat at saturation, the less dissolves. r²SCAN puts grey tin about 0.1 eV too low beside the metal, which raises a heat that is counted from it.", "With the Sn on Ir, relaxing moves the nearest atoms: 7 La by 0.03 to 0.42 Å outwards. The Sn ends 0.10 Å off the site, and as nearest neighbours has 8 La at 3.17 to 3.53 Å. By the cell's stress and the host's bulk modulus, each atom of Sn would swell the crystal by 15.8 Å³, or 52% of a mean atom's volume. For the fixed cell's strain, 0.02 eV has been taken off its energy there. The Sn has next to no moment. It changes the crystal's net moment by −0.65 μB.", "On La2 the Sn would change the volume by −8.7 Å³, and has 2 Ir at 2.91 to 2.95 Å and 1 La at 3.48 Å. On La3 it would change the volume by −11.5 Å³, and has 3 Ir at 2.89 to 3.88 Å and 9 La at 3.51 to 3.82 Å. On La1 it would change the volume by −13.8 Å³, and has 4 Ir at 3.13 to 3.16 Å and 6 La at 3.48 to 3.64 Å.", "No site between the atoms was calculated. Each cell was relaxed again after the Sn had been pushed 0.3 Å off its place, so that no symmetry could hold it. That gained no more than 0.02 eV. A lower form may still have been missed. Zero-point motion and the entropy of vibrations are left out.", "The remaining notes are on the crystal's structure and ground state.", "The magnetic order is undecided, since the lowest states are too close to rank with confidence. DFT often gives a metal weak moments that the real one lacks, so this one's may not be real."]}, "run_times": {"this_property": ["Choice of a supercell: 2 s on 16 vCPUs (AMD EPYC).", "r²SCAN single point, 3 runs (14 atoms, 384 k-points, spin-polarised): 8.6 to 9.2 min each on 16 vCPUs (AMD EPYC), summing to 27 min.", "r²SCAN single point, 7 runs (56 atoms, 96 k-points, spin-polarised): 13 to 25 min each on 32 vCPUs (AMD EPYC), summing to 2.2 h.", "r²SCAN relaxation in a fixed cell, 12 runs (56 atoms, 12 k-points, spin-polarised): from 6.5 min (5 steps) to 61 min (6 steps) on 16 vCPUs (AMD EPYC), summing to 3.8 h.", "Together these used 137 vCPU-hours.", "Its runs, timed or not, include those on the perfect crystal, but not any shared ones behind its elements' energies and its competing phases."]}}